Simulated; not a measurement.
{"formula": "BaLa2Fe2O7", "space_group": "I4/mmm", "property": "band gap", "method": {"name": "HSE06, without phonons or spin–orbit coupling", "program": "dft", "known_error": "In our tests on 44 magnetic insulators of 3d metals, HSE06 missed the measured gap, mostly an edge of absorption, by 0.7 eV on average, and was usually too wide."}, "notes": ["Whether the gap is direct is judged in the zone of the magnetic cell, which is twice as large as the crystal's primitive cell and folds its bands.", "Excitations within a partly filled d shell can absorb light far below this gap.", "The remaining notes are on the crystal's structure and ground state.", "r²SCAN+U can choose the wrong magnetic order, or give one to a crystal that really has none."], "structure": {"cell": {"a": 3.945, "c": 20.737}, "sites": [["Ba", "2a", 0, 0, 0], ["La", "4e", 0, 0, 0.1821], ["Fe", "4e", 0, 0, 0.4043], ["O", "2b", 0, 0, 0.5], ["O", "4e", 0, 0, 0.2946], ["O", "8g", 0, 0.5, 0.1055]], "relaxed_in": "r²SCAN+U (U = 2.5 eV on Fe)", "starting_structure": "a calculated one from the Materials Project"}, "values": {"band_gap_eV": 3.73, "gap_type": "indirect", "least_direct_gap_eV": 3.82, "sizes_of_the_largest_moments_within_atomic_spheres_μB": {"Fe": 3.94}}, "ground_state": {"method": "r²SCAN+U", "program": "dft", "energy_above_hull_meV_per_atom": 0, "band_gap_eV": 2.76, "magnetic_order": "antiferromagnetic"}, "run_times": {"this_property": ["HSE06 single point with band energies (24 atoms, 20 k-points, bands at 10 k-points, spin-polarised): 93 s on 16 vCPUs (AMD EPYC)."]}}